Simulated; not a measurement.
{"film": "amorphous InGaZnO₄ of low density (5.53 g/cm³)", "defect": "an oxygen vacancy", "method": "Plane-wave PAW DFT in VASP 6.6.1, with the potentials In_d, Ga_d_GW, Zn, O and H, at 450 eV, in a periodic amorphous cell of about 72 metal atoms, made self-consistent at the one k-point (¼, ¼, ¼). Each run begins with a rough one in PBEsol, which in a charged cell gives a BRMIX warning, as it starts from neutral atoms. Every run is a single point at a structure that r²SCAN relaxed in our DFT code, in a cell that a learned potential had quenched. A defect's structure is a minimum from a search about one site. It needn't be the lowest there, nor its charge the stable one. The cell has one defect for about 100 O, and a uniform background cancels any charge. Its O are matched to the perfect film's by the least movement, which also names any vacant site, and a distance from the defect is from the nearest of that site and its H. r²SCAN and LAK are meta-GGAs, and HSE06 is a screened hybrid. A quadrupole coupling, as NMR sees it, is C_Q = eQV_zz/h, where V_zz is the largest principal value in size of the electric field gradient at the nucleus, with the atoms at rest and no spin. η is that tensor's asymmetry, from 0 to 1, and near 1 the sign of C_Q means little. Q is 2.85783 for ²H, −25.58 for ¹⁷O, 772 for ¹¹⁵In, 107 for ⁷¹Ga and 122 for ⁶⁷Zn, in mb (Pyykkö, Mol. Phys. 116, 1328, 2018), the last good to 8%. The cores are frozen, so their polarisation is left out. The atoms described are any H, any hydroxyl's O, the nearest metal to any H on metal and, where electrons are trapped, the nearby metal or pair of metals whose spheres gain most s electrons in r²SCAN. Beside an H, those must also match the metals that hold the electrons in our DFT code. If that leaves no O or no metal, the most changed one is added, which is that within 4 Å whose 1s level the defect moves most, up or down. In, Ga and Zn count as bonded to O within 2.65, 2.35 and 2.5 Å, and to H within 2.45, 2.2 and 2.25, and H to O within 1.3.", "film's_making": "The film is modelled by 8 cubic, periodic and stoichiometric cells of 168 atoms, with no surface and no hydrogen of their own. A learned potential cooled each from a melt, at 10 K/ps from 1,900 to 700 K, in a swollen box that it then released, which left it less dense, with wider voids. r²SCAN relaxed the cells to zero pressure, though a cube keeps a shear stress of about 1 GPa, and aged them: it put a vacancy (neutral, and +2) or a proton at each O, or a hydride beside each metal atom, relaxed, undid that and relaxed again, and kept any form that was over 0.04 eV lower with no O–O or metal–metal bond. A wider search can still find lower ones. A sputtered or ALD film isn't made so, and its structure may differ.", "known_errors": "Against PySCF's r²SCAN with all electrons in 11 small molecules, the gradients at In, Ga and Zn were on average 10 to 12% too small with the usual potentials, and 2 to 4% with semicore ones, which free the next s and p shells. With either they were about 4% too small at O, and 3% too large at H. In four cells of amorphous InGaZnO₄, semicore potentials raised In's by 10%, Ga's by 9% and Zn's by 4%. No value here is corrected for that. In five defects' cells with the usual potentials, a cutoff of 600 eV or four k-points moved an element's in r²SCAN by under 1% on average. No larger cell was tried, and no second code has repeated a film.", "lab_check": "Against seven measured couplings of Zn, Ga and O in crystalline oxides and hydroxides, r²SCAN's median miss was 20%, which misses our bar of 15%, LAK's 20% and HSE06's 18%. r²SCAN's were 20 to 26% too small at three Ga, 43% at the one Zn, and up to 17% too large at three O. With semicore potentials, which we tried afterwards, its median miss was 18%. We found none at In or H, or in a film.", "series": "Quadrupole couplings: oxygen vacancies in amorphous InGaZnO₄ of low density (5.53 g/cm³)", "cell": {"name": "cell 4, site 130", "atoms_with_no_defect": "In24 Ga24 Zn24 O96", "side_Å": 13.16, "film's_density_g/cm³": 5.53}, "charge": "+2", "metals_about_the_vacant_site_in_the_perfect_film": "In2GaZn", "atoms_within_4_Å_of_the_defect_or_described_below,_by_their_numbers_in_this_cell,_xyz_in_Å": "the vacant site: 0.00 0.00 0.00; Zn 70: 0.48 -1.83 -1.19; O 79: -2.39 -0.41 0.18; O 117: 1.91 -0.55 -1.42; In 19: 2.11 1.33 -0.36; O 142: -1.08 2.03 1.11; In 4: -1.61 0.07 2.03; O 73: -0.45 -1.75 2.18; O 152: 1.79 1.54 1.71; Ga 30: -0.94 2.75 -0.57; O 122: 0.77 2.63 -1.26; O 136: 1.50 -2.79 0.18; O 150: -1.82 1.79 -1.90; Ga 39: 1.22 -2.29 2.04; O 133: -0.73 -2.47 -2.42; Zn 55: 0.32 2.39 2.60; O 106: -0.46 0.85 3.61; O 82: 3.72 0.14 0.52; In 15: -3.49 0.81 -1.16; In 14: 3.45 -1.87 -0.49; Ga 38: 3.18 0.49 2.30", "about_this_form": ["The film doesn't go back once this defect is undone, so its changes include a lasting rearrangement."], "nuclei": [{"nucleus": "¹⁷O of atom 79", "is": "the most changed O within 4 Å", "neighbours_(and_how_many_O_each_metal_has)": "In at 2.07 Å (6 O), In at 2.10 Å (5 O), In at 2.12 Å (5 O)", "from_the_defect_Å": 2.43, "in_the_perfect_film": "In at 2.06 Å (6 O), In at 2.14 Å (5 O), In at 2.16 Å (6 O), In at 2.42 Å (6 O)", "moved_from_there_Å": 1.07, "in_the_perfect_film_in_r²SCAN": {"C_Q_MHz": 3.45, "η": 0.58}, "C_Q_MHz": {"r²SCAN": 3.38, "LAK": 3.1, "HSE06": 3.56}, "η": {"r²SCAN": 0.54, "LAK": 0.54, "HSE06": 0.54}}, {"nucleus": "⁶⁷Zn of atom 70", "is": "the most changed metal within 4 Å", "neighbours": "O at 1.84, 1.93 and 1.95 Å; nearest metal In at 3.05 Å", "from_the_defect_Å": 2.24, "in_the_perfect_film": "O at 1.89, 1.94, 2.02 and 2.06 Å; nearest metal In at 3.06 Å", "moved_from_there_Å": 0.33, "in_the_perfect_film_in_r²SCAN": {"C_Q_MHz": -21.3, "η": 0.81}, "C_Q_MHz": {"r²SCAN": 47.8, "LAK": 48.5, "HSE06": 48.5}, "η": {"r²SCAN": 0.59, "LAK": 0.57, "HSE06": 0.64}}], "other_atoms_within_4_Å": {"columns": "the atom (and its neighbours), its distance from the defect in Å, C_Q in MHz in the perfect film in r²SCAN, the same here in r²SCAN, LAK and HSE06, and η here in r²SCAN", "rows": ["O 117 (In2Zn2) 2.44 -1.84 2.70 2.59 2.75 0.62", "In 19 (5 O, was 6 O) 2.52 120 185 182 197 0.52", "O 142 (InGaZn2) 2.55 -3.13 -3.36 -3.18 -3.53 0.73", "In 4 (6 O) 2.59 219 -255 -253 -268 0.79", "O 73 (InGaZn) 2.83 5.35 5.45 5.11 5.62 0.76", "O 152 (InGaZn) 2.92 5.86 5.54 5.11 5.81 0.33", "Ga 30 (4 O) 2.96 -12.1 12.7 12.7 13.1 0.92", "O 122 (InGa2) 3.02 5.25 5.76 5.40 5.94 0.27", "O 136 (InGaZn2) 3.17 1.77 0.95 -0.98 0.96 0.91", "O 150 (InGa2) 3.18 5.62 5.97 5.52 6.21 0.86", "Ga 39 (4 O) 3.30 -26.6 -29.6 -29.6 -31.0 0.63", "O 133 (InGaZn) 3.53 5.74 5.54 5.02 5.78 0.17", "Zn 55 (4 O) 3.55 21.6 20.2 20.5 20.7 0.80", "O 106 (InGaZn) 3.74 5.36 5.67 5.33 5.86 0.57", "O 82 (In2Ga2) 3.76 -2.38 -2.53 -2.42 -2.60 0.67", "In 15 (5 O) 3.77 314 318 314 336 0.71", "In 14 (6 O) 3.95 -189 -128 -127 -135 0.74", "Ga 38 (4 O) 3.96 -18.4 -17.7 -17.6 -18.6 0.51"]}, "run_times": ["r²SCAN ground state, with core levels and field gradients, in VASP, 2 runs (167 to 168 atoms): 605 to 613 s each on 16 vCPUs (AMD EPYC).", "LAK ground state, with core levels and field gradients, in VASP (167 atoms): 881 s on 16 vCPUs (Intel Xeon).", "HSE06 ground state, with core levels and field gradients, in VASP (167 atoms): 3,304 s on 16 vCPUs (Intel Xeon)."]}